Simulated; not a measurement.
{"material": "amorphous SiO₂/largely crystalline HfO₂ with an oxide layer of 50% Ca and 50% Ta", "family": "dipole layers between amorphous silica and largely crystalline hafnia", "design": {"dopant": "Ta", "codopant": "Ca", "share": 50}, "added_cations_1e14_per_cm2": {"Ca": 3.63, "Ta": 3.63}, "method": "Learned potentials made this structure. NEP89 quenched the two films, and PET-MAD relaxed them, and then, with every mass set to 25 u, melted the middle of the stack at 5000 K, held it at 3200 K for 4.5 ps, cooled it to 1400 K in 9 ps and then to 100 K, and relaxed it. r²SCAN at 500 eV (PAW, Γ point, dipole correction) then relaxed it for up to 12 steps, towards 0.12 eV/Å. Atoms tagged 0 stayed where the potentials put them, and those tagged 2 moved as one body. The undoped stacks' and crystalline oxides' values were calculated beforehand in the DFT code, with the same PAW files. A threshold shift is the vacuum step of a blank, which is the same stack with a layer of HfO₂, less this stack's.", "check_against_measurements": "This method missed its check: for six elements, differences between mean shifts were 0.32 V off, where 0.25 was allowed and predicting no change gives 0.44. That supports a large change's direction, and not its size. The other quantities are unchecked. No measured shift was compared for Ca.", "limits": "There is no silicon channel, gate metal or fixed charge, and the layer was put at the interface by hand. The potentials have no explicit long-range electrostatics. PET-MAD's energies favour large dipoles more than r²SCAN's do, so it probably exaggerates differences between layers. The slab's free faces can set its gap. The melt's height is fixed by an assumed volume for each oxide, which the added thickness mostly repeats.", "note": "This is one small glass. Its step scatters from glass to glass by 0.6 to 1.2 V, depending on the layer, so only the mean of many is a prediction. A state's shares are as the DFT code divides it among the atoms, and another division would give other shares.", "zero_of_the_shifts": "The blank only adds HfO₂ to HfO₂, which should shift nothing, yet its vacuum step lies 0.26 ± 0.05 V from that of the stack with no layer, for an unknown cause. So the zero of these shifts is unsure by about that much, and those from the blank were mostly more negative than the measured ones.", "threshold_shift_of_all_cells_V": {"mean": -0.554, "standard_error": 0.076, "cells": 128, "mean_from_the_stack_with_no_layer": -0.289}, "r2SCAN": {"vacuum_step_hafnia_less_silica_eV": -1.656, "slab_gap_eV": 3.931, "highest_filled_state_shares": {"Si": 0.04, "O": 0.93, "Hf": 0.0, "Ta": 0.01, "Ca": 0.02}, "lowest_empty_state_shares": {"Si": 0.0, "O": 0.38, "Hf": 0.16, "Ta": 0.44, "Ca": 0.01}, "threshold_shift_V": -0.319, "largest_force_left_eV_per_angstrom": 0.679, "dopants": {"Ca": {"effective_coordination_number": 4.27, "oxygen_bond_angstrom": 2.348, "share_of_its_oxygens_on_Si": 0.55, "share_of_its_oxygens_on_Hf": 0.36}, "Ta": {"effective_coordination_number": 4.8, "oxygen_bond_angstrom": 1.93, "share_of_its_oxygens_on_Si": 0.47, "share_of_its_oxygens_on_Hf": 0.37}}, "Si_O_Si_bridges": 42, "oxygens_on_one_Si": 12, "O_O_bonds": 0}, "structure_from_the_learned_potentials": {"cell_angstrom": [10.5, 10.5, 29.0], "elements": "Si Si O O O Si O Si Si O O Si O O Si O O O O O O Si O O Si Si Si Si O O O Si O O O O Si O Si O O O O O Si O O O Si O O Si O Si O O Si O O O Si O Si O O O O O Si O Si O O O O Hf O Hf O Hf O O Hf O Hf Hf O O Hf O O O Hf O Hf O Hf O O O Hf O Hf O Hf Hf O Hf O O O O O O O O O O O O Hf O O O O Hf Hf O O Hf O O O Hf Hf Hf O Hf O O Hf O O O Ta Ca O Ca Ta O O O O O Ta O O O O Ca O Ta O O O Ca", "tags": "0110110001000111101101101011110110011101111111001001001110100000110001002121111122221222211212122111112211122121112121212212121212222122211122111111111111111111111111", "positions_angstrom": [[5.265, 9.789, 6.161], [7.346, 5.936, 9.16], [0.615, 8.795, 14.263], [4.364, 3.748, 6.566], [8.437, 5.338, 10.241], [2.392, 6.296, 13.618], [2.082, 4.79, 7.216], [4.171, 7.804, 8.174], [0.012, 1.104, 6.888], [5.568, 0.088, 10.583], [4.382, 6.175, 7.894], [0.307, 8.926, 5.896], [2.952, 1.602, 7.371], [9.183, 1.871, 12.425], [9.202, 9.133, 10.905], [7.921, 3.866, 13.24], [6.517, 5.717, 12.317], [5.263, 8.869, 7.538], [9.202, 2.619, 9.877], [9.183, 0.139, 10.367], [6.665, 4.502, 8.686], [4.096, 9.883, 10.411], [1.815, 2.929, 9.103], [0.81, 10.486, 5.999], [9.738, 1.517, 10.932], [8.231, 9.89, 6.133], [1.256, 8.874, 12.754], [6.961, 6.647, 13.636], [3.548, 6.888, 14.632], [0.832, 1.495, 11.204], [0.596, 0.721, 8.386], [6.594, 4.059, 12.371], [10.346, 3.757, 14.119], [3.448, 6.298, 5.525], [4.139, 8.991, 5.235], [8.582, 7.115, 13.737], [1.768, 1.303, 12.552], [6.673, 3.247, 10.948], [2.056, 1.378, 8.704], [4.288, 9.129, 11.9], [9.351, 8.117, 9.699], [10.464, 8.821, 11.82], [6.25, 6.913, 9.764], [5.168, 3.603, 13.007], [9.556, 4.203, 10.073], [3.001, 2.356, 12.181], [1.498, 8.148, 5.105], [10.365, 4.466, 8.692], [9.433, 3.418, 12.863], [6.758, 9.815, 5.474], [2.825, 8.132, 7.316], [5.738, 3.524, 9.619], [8.307, 6.558, 7.986], [2.994, 7.885, 5.708], [3.886, 8.375, 9.663], [2.992, 0.392, 9.708], [3.822, 3.725, 12.088], [8.932, 0.849, 6.525], [2.122, 7.493, 12.524], [9.318, 9.075, 5.207], [3.603, 5.219, 6.786], [0.397, 2.699, 6.777], [4.455, 2.186, 7.172], [5.073, 0.924, 6.335], [4.375, 4.109, 10.53], [10.166, 4.2, 11.61], [5.297, 2.321, 8.571], [10.45, 8.149, 7.314], [1.056, 3.74, 7.886], [7.808, 8.98, 11.683], [9.045, 8.014, 8.144], [8.076, 9.159, 7.566], [2.048, 5.623, 23.835], [3.783, 9.753, 18.284], [9.043, 5.623, 23.832], [9.057, 8.448, 18.502], [9.026, 7.021, 19.999], [3.784, 5.876, 19.732], [1.047, 6.079, 14.498], [7.329, 0.617, 19.73], [9.036, 2.814, 23.891], [2.042, 0.373, 23.841], [0.294, 1.665, 23.469], [0.298, 0.411, 21.886], [8.822, 3.299, 18.414], [9.05, 9.502, 22.372], [9.048, 0.374, 23.843], [0.294, 3.138, 22.083], [3.795, 6.913, 23.467], [7.264, 9.821, 18.138], [3.828, 7.241, 18.049], [5.545, 8.063, 23.894], [7.29, 5.933, 19.801], [5.541, 0.373, 23.828], [1.976, 8.447, 18.593], [7.303, 0.406, 21.885], [2.046, 4.251, 22.364], [8.963, 4.507, 20.168], [2.086, 4.489, 20.086], [3.876, 2.044, 18.194], [5.518, 3.165, 18.745], [5.601, 9.763, 20.209], [9.041, 4.248, 22.366], [7.281, 5.659, 21.885], [0.274, 5.835, 19.732], [3.771, 0.654, 19.777], [5.546, 1.742, 20.145], [5.538, 4.253, 22.368], [2.048, 2.815, 23.892], [0.271, 7.238, 18.261], [2.045, 8.065, 23.893], [0.261, 9.711, 18.295], [2.039, 9.769, 20.207], [4.056, 4.577, 18.16], [7.3, 8.384, 22.082], [0.859, 1.698, 17.918], [5.541, 5.621, 23.846], [8.963, 9.736, 20.168], [3.783, 0.404, 21.88], [2.104, 1.821, 20.056], [5.546, 9.494, 22.364], [5.538, 2.813, 23.892], [2.066, 6.982, 20.001], [3.796, 8.38, 22.075], [9.06, 8.587, 16.207], [3.79, 1.664, 23.461], [2.136, 3.198, 18.393], [3.792, 3.127, 22.067], [5.542, 4.499, 20.279], [7.295, 6.912, 23.469], [0.298, 8.384, 22.072], [0.3, 5.66, 21.88], [7.288, 3.133, 22.073], [0.406, 0.683, 19.67], [0.298, 6.917, 23.463], [2.047, 9.501, 22.366], [3.8, 5.656, 21.883], [5.531, 8.528, 18.587], [9.138, 1.769, 19.71], [5.496, 7.024, 19.998], [7.291, 1.667, 23.463], [9.05, 8.063, 23.895], [7.12, 4.57, 18.217], [7.143, 2.039, 18.171], [9.909, 7.419, 15.02], [1.466, 0.417, 15.897], [0.196, 4.403, 18.236], [4.689, 6.856, 11.306], [6.171, 9.686, 12.294], [5.503, 8.414, 16.435], [6.609, 5.883, 14.948], [1.968, 8.58, 16.55], [6.524, 0.239, 13.703], [9.696, 5.921, 16.145], [0.146, 4.254, 15.9], [3.04, 5.088, 12.667], [2.112, 10.188, 12.418], [9.342, 3.065, 16.486], [6.079, 7.996, 13.348], [7.085, 9.862, 15.752], [3.592, 10.0, 14.988], [3.678, 8.435, 15.799], [1.24, 1.484, 14.02], [7.235, 7.274, 18.203], [1.864, 3.729, 16.363], [5.693, 5.924, 16.782]]}, "structure_after_r2SCAN": {"cell_angstrom": [10.5, 10.5, 29.0], "elements": "Si Si O O O Si O Si Si O O Si O O Si O O O O O O Si O O Si Si Si Si O O O Si O O O O Si O Si O O O O O Si O O O Si O O Si O Si O O Si O O O Si O Si O O O O O Si O Si O O O O Hf O Hf O Hf O O Hf O Hf Hf O O Hf O O O Hf O Hf O Hf O O O Hf O Hf O Hf Hf O Hf O O O O O O O O O O O O Hf O O O O Hf Hf O O Hf O O O Hf Hf Hf O Hf O O Hf O O O Ta Ca O Ca Ta O O O O O Ta O O O O Ca O Ta O O O Ca", "tags": "0110110001000111101101101011110110011101111111001001001110100000110001002121111122221222211212122111112211122121112121212212121212222122211122111111111111111111111111", "positions_angstrom": [[5.265, 9.789, 6.161], [7.352, 5.939, 9.161], [0.43, 8.75, 14.106], [4.364, 3.748, 6.566], [8.43, 5.314, 10.235], [2.297, 6.222, 13.459], [2.082, 4.79, 7.216], [4.171, 7.804, 8.174], [0.012, 1.104, 6.888], [5.53, 0.112, 10.673], [4.382, 6.175, 7.894], [0.307, 8.926, 5.896], [2.952, 1.602, 7.371], [9.05, 1.737, 12.246], [9.232, 9.143, 10.863], [7.812, 3.709, 13.21], [6.472, 5.632, 12.285], [5.263, 8.869, 7.538], [9.15, 2.598, 9.753], [9.118, 0.081, 10.157], [6.665, 4.502, 8.686], [4.085, 9.857, 10.459], [1.824, 2.933, 9.101], [0.81, 10.486, 5.999], [9.665, 1.445, 10.761], [8.231, 9.89, 6.133], [1.281, 8.87, 12.695], [7.032, 6.51, 13.601], [3.307, 6.559, 14.707], [0.763, 1.383, 11.052], [0.596, 0.721, 8.386], [6.509, 3.982, 12.336], [10.152, 3.471, 14.118], [3.448, 6.298, 5.525], [4.139, 8.991, 5.235], [8.645, 6.857, 13.667], [1.699, 1.236, 12.392], [6.631, 3.186, 10.917], [2.056, 1.378, 8.704], [4.376, 8.988, 11.896], [9.242, 8.047, 9.719], [10.64, 8.919, 11.573], [6.265, 6.924, 9.77], [5.059, 3.543, 12.945], [9.524, 4.164, 10.043], [2.889, 2.352, 12.099], [1.498, 8.148, 5.105], [10.365, 4.466, 8.692], [9.311, 3.251, 12.786], [6.758, 9.815, 5.474], [2.825, 8.132, 7.316], [5.735, 3.52, 9.588], [8.307, 6.558, 7.986], [2.994, 7.885, 5.708], [3.868, 8.379, 9.655], [3.007, 0.388, 9.713], [3.748, 3.689, 11.971], [8.932, 0.849, 6.525], [2.22, 7.535, 12.479], [9.318, 9.075, 5.207], [3.603, 5.219, 6.786], [0.397, 2.699, 6.777], [4.455, 2.186, 7.172], [5.073, 0.924, 6.335], [4.36, 4.092, 10.457], [10.092, 4.068, 11.595], [5.297, 2.321, 8.571], [10.45, 8.149, 7.314], [1.056, 3.74, 7.886], [7.963, 9.105, 11.852], [9.045, 8.014, 8.144], [8.076, 9.159, 7.566], [1.446, 4.719, 23.714], [3.089, 8.925, 17.918], [8.442, 4.719, 23.71], [8.47, 7.654, 18.364], [8.395, 6.158, 19.882], [3.218, 5.022, 19.602], [0.822, 5.982, 14.008], [6.712, -0.218, 19.636], [8.435, 1.909, 23.77], [1.441, -0.532, 23.72], [-0.307, 0.76, 23.348], [-0.303, -0.493, 21.764], [8.358, 2.338, 18.357], [8.448, 8.598, 22.25], [8.447, -0.53, 23.722], [-0.308, 2.233, 21.962], [3.194, 6.008, 23.346], [6.716, 8.967, 18.083], [3.271, 6.463, 17.994], [4.943, 7.158, 23.773], [6.714, 5.014, 19.639], [4.939, -0.532, 23.706], [1.335, 7.589, 18.484], [6.702, -0.499, 21.764], [1.445, 3.346, 22.242], [8.407, 3.609, 20.043], [1.48, 3.608, 20.006], [3.205, 1.197, 18.077], [4.936, 2.327, 18.56], [4.898, 8.882, 20.059], [8.439, 3.344, 22.244], [6.68, 4.755, 21.764], [-0.353, 5.05, 19.667], [3.165, -0.252, 19.598], [4.92, 0.865, 19.946], [4.937, 3.348, 22.246], [1.446, 1.91, 23.771], [-0.345, 6.485, 18.242], [1.444, 7.161, 23.772], [-0.263, 8.976, 18.221], [1.515, 8.862, 20.101], [3.428, 3.74, 18.037], [6.698, 7.479, 21.961], [-0.297, 1.233, 18.121], [4.939, 4.716, 23.724], [8.416, 8.87, 20.067], [3.182, -0.501, 21.759], [1.481, 0.879, 19.884], [4.944, 8.59, 22.243], [4.936, 1.909, 23.771], [1.482, 6.104, 19.874], [3.195, 7.475, 21.953], [8.754, 8.045, 16.191], [3.189, 0.759, 23.34], [1.5, 2.368, 18.39], [3.191, 2.223, 21.945], [4.939, 3.586, 20.143], [6.693, 6.008, 23.348], [-0.303, 7.479, 21.951], [-0.302, 4.756, 21.759], [6.686, 2.229, 21.951], [-0.305, -0.184, 19.666], [-0.303, 6.012, 23.342], [1.445, 8.596, 22.244], [3.198, 4.752, 21.762], [5.037, 7.616, 18.481], [8.42, 0.9, 19.846], [4.95, 6.121, 19.893], [6.689, 0.762, 23.342], [8.449, 7.158, 23.774], [6.553, 3.693, 18.083], [6.626, 1.18, 18.066], [9.986, 7.127, 15.01], [1.038, 0.289, 15.578], [-0.399, 3.77, 18.081], [4.644, 6.781, 11.24], [6.204, 9.634, 12.33], [4.986, 7.755, 16.392], [6.567, 5.787, 14.914], [1.236, 7.574, 16.35], [6.255, 0.069, 13.86], [9.704, 5.479, 15.939], [-0.4, 3.609, 15.983], [2.995, 5.075, 12.479], [2.226, 10.162, 12.359], [8.628, 2.546, 16.298], [6.22, 7.926, 13.401], [6.674, 9.076, 15.629], [2.954, 9.652, 15.223], [3.109, 8.079, 16.018], [0.996, 1.35, 13.79], [6.671, 6.42, 18.065], [1.206, 2.648, 16.363], [5.13, 5.255, 16.334]]}, "run_times": ["melt and quench of 2 cells with the learned potential PET-MAD, 64 runs (166 atoms): 2,098 to 5,606 s each on 4 vCPUs (AMD EPYC, Intel Xeon).", "r²SCAN relaxation, 128 runs (166 atoms): 123 to 838 s each on 16 vCPUs (AMD EPYC, Intel Xeon).", "HSE06 single point, 4 runs (166 atoms): 647 to 908 s each on 16 vCPUs (AMD EPYC, Intel Xeon)."]}